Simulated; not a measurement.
{"formula": "Sr2Eu(PO4)2", "space_group": "R-3m", "property": "magnetocrystalline anisotropy and orbital moments", "method": {"name": "r²SCAN with spin–orbit coupling, in the projected form, by second variation, and then self-consistently", "program": "dft", "known_error": "On insulators of Gd and Eu in our tests, the results that passed our checks missed the measured anisotropy by up to 0.4 meV for each such atom. r²SCAN has no unique form for spins that can tilt. On 60 random magnets with small cells, in the DFT code but with older PAW data and coarser k-meshes, the spin–orbit part in its multicollinear form, which we trust less, differed from the projected form's by a median of 21%, and had the other sign for 6."}, "notes": ["These values belong to the calculated collinear order, which may well not be the real one, and another order would have others.", "A half-filled f shell has next to no orbital moment, so its own anisotropy is small. In our tests on gadolinium and on compounds of it and of europium, the results that passed our checks missed the measured anisotropy by up to 0.4 meV for each such atom in insulators, in r²SCAN, and by up to 1.8 in metals, in PBEsol. Semilocal functionals put europium's filled f levels too high, so where they come near the Fermi level the miss can be larger. In our tests on its compounds they mostly came so near that no result passed them.", "The anisotropy is for 0 K, and includes the dipolar energy. We haven't tested the orbital moments against measurements.", "The remaining notes are on the crystal's structure and ground state.", "r²SCAN can make the volume of a compound of divalent Eu 5% too small.", "r²SCAN puts europium's filled 4f states too high, so the real gap may be much wider than r²SCAN's.", "r²SCAN can choose the wrong magnetic order, or give one to a crystal that really has none."], "caution": "Some of these results are doubtful; see the notes after them.", "structure": {"cell": {"a": 5.391, "c": 19.838}, "sites": [["Sr", "6c", 0, 0, 0.2067], ["Eu", "3a", 0, 0, 0], ["P", "6c", 0, 0, 0.4068], ["O", "6c", 0, 0, 0.3296], ["O", "18h", 0.156, 0.844, 0.5667]], "relaxed_in": "r²SCAN", "starting_structure": "a calculated one from the Open Quantum Materials Database"}, "values": {"anisotropy_constant_MJ_per_m3": 0.047, "anisotropy_energy_meV_per_magnetic_atom": 0.048, "easy_axis": "c", "direction_is_clear_of_the_known_error": false, "spin_magnetisation_T": 0.49, "orbital_moments_μB": {"spins along c": {"Eu": 0.006}, "spins along a": {"Eu": 0.005}}}, "ground_state": {"method": "r²SCAN", "program": "dft", "energy_above_hull_meV_per_atom": 12, "magnetic_order": "ferromagnetic", "kind_of_order_is_decided_in_this_method": false}, "notes_on_the_results": {"notes": ["Spin–orbit coupling is added to the collinear state by second variation, and then self-consistently. In r²SCAN the spin moments within atomic spheres are Eu 6.82 μB. Without spin–orbit coupling, and on a rough k-mesh, the gap is about 1.2 eV. With the coupling, the narrowest in the self-consistent runs is 0.96 eV.", "The easy axis comes out as c. Spins at right angles to it, along a, cost 0.048 meV per magnetic atom more, so K = 0.047 MJ/m³. K is less than semilocal functionals can miss by for half-filled f shells, so which direction is easier isn't settled.", "In meV per magnetic atom, the energy along a less that along c is made of +0.086 from spin–orbit coupling in second variation, +0.000 from making it self-consistent and −0.038 from the dipolar fields between the atoms (without a sample's shape). Half the change in each element's spin–orbit energy is Sr +0.001, Eu +0.104, P +0.000, O +0.001. That splits what two elements cause together equally between them, and would add up to the first part if second order were exact.", "Orbital moments are means over a site's atoms, projected on orthogonalised (Löwdin) atomic orbitals, in second variation, and positive where parallel to the atom's spin.", "The anisotropy field 2|K|/M would be 0.239 T and the hardness 0.49, but no field, magnetic hardness or energy product is given as a value, since K's sign isn't settled.", "The dipolar part is summed over the spin density of the run without spin–orbit coupling. It leaves out each atom's field on itself, taking an atom to be all the points that lie nearest to it. With touching spheres as the atoms, it would be −0.041 meV per magnetic atom, in place of −0.038.", "In its projected form, r²SCAN sees the spin density only along the direction that is being tested, so a tilt of the spins away from that direction has no exchange field.", "The finest k-mesh has 864 points, with a smearing of 0.05 eV. The directions are compared by their free energies at that smearing. The PAW data and the cutoff, of 594 eV, are the defaults of the DFT code.", "The remaining notes are on the crystal's structure and ground state.", "The magnetic order is undecided, since the lowest states are too close to rank with confidence.", "The gap depends on the order: in r²SCAN and on the same k-points, another state, with opposed spins and no net moment, has a gap that is 0.12 eV wider."]}, "run_times": {"this_property": ["r²SCAN single point (13 atoms, 108 k-points, spin-polarised): 11 s on 8 vCPUs (Intel Xeon).", "NumPy and SciPy, dipolar sum over the spin density: 7 s on 8 vCPUs (Intel Xeon).", "r²SCAN single point with force-theorem magnetic anisotropy, continued from the converged state (13 atoms, 108 k-points, 864-point k-mesh for the non-self-consistent bands, spin-polarised): 73 s on 8 vCPUs (Intel Xeon).", "r²SCAN+SOC single point, 2 runs (13 atoms, 864 k-points, non-collinear): 2.7 to 6.4 min each on 8 vCPUs (Intel Xeon).", "Together these used 85 vCPU-minutes."]}}